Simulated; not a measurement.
{"property": "core-level binding energies and their shifts (XPS)", "surface": "fluorinated monoclinic HfO₂(001), with 7.6 bridging F per nm²", "species": "B2H6 (diborane), after a reaction on the surface. 1 of its B is bonded to 1 O of the surface; 1 of its B is bonded to 1 Hf of the surface; 1 of its H is bonded to 1 Hf of the surface. It has rearranged. Within the adsorbate 1 B–H bond opened.", "structure_from": "r²SCAN+rVV10 in our DFT code relaxed it, after a search with a learned potential. That search was for the whole adsorbate and met this product on the way, so other products may lie lower, and the barrier to it wasn't calculated. In that functional it lies at -0.89 eV from the clean slab and the free adsorbate.", "series": ["Core levels of the products of the adsorption of B2H6 on monoclinic HfO₂(001), changing how the surface is ended"], "slab": "The slab was cut from the bulk crystal, with 4 trilayers, of which the lowest is held. Water was split on it, at places that were sought with the learned potential PET-MAD and ranked in r²SCAN+rVV10, and each OH was then replaced by F. Its back has the same ending, which is held too. Here its cell has 16 F, 56 O, 32 Hf, 2 B and 6 H in all, on 1.06 nm², which makes 0.95 of the added species per nm². A form in which half of the F have changed places with O is lower by about 0.01 eV for each F. The clean face is metastable, as a rearranged form of a slab of 104 atoms lies about 0.2 eV lower in r²SCAN+rVV10.", "definition": "A binding energy is the energy that takes one electron out of that atom's core shell, with the other electrons relaxed and the nuclei held, as in the main line of an X-ray photoelectron spectrum (XPS). It counts from the clean face's vacuum level, with the substrate's own lines held where they are on the clean face, as spectra are aligned in practice. A measured spectrum counts from the sample's Fermi level, and so lies several eV lower, so it's the distances between the lines here, the substrate's included, that compare with one. A shift is this line less the other, so that a positive one is a higher binding energy. Its initial-state part is the change in the depth of the shell's Kohn–Sham level without a hole, and its final-state part is the rest, which is negative where the hole is better screened. Satellites, multiplets and vibrations are left out.", "method": "Plane-wave PAW DFT in VASP 6.6.1, in r²SCAN, HSE06 and PBEsol, all on that one structure, with a cutoff of 450 eV, real-space projectors, Gaussian smearing of 0.05 eV, the Γ point, and the Coulomb kernel cut off across the vacuum. The PAW files are F, O, Hf_sv_GW, B and H. Each energy is the difference of two self-consistent total energies, with and without the hole (ΔSCF). The hole is spherical and has no spin, and the rest of the core is frozen. The runs have no spin. The electron leaves the slab. Our own classical correction turns the thin slab, with a hole in every cell, into a thick solid with one hole. It treats the hole as a charge in a layered dielectric (after Komsa and Pasquarello, Phys. Rev. Lett. 110, 095505, 2013), whose permittivity is the slab's own answer to a field in r²SCAN. With a hole the bands' fillings are held, with few or no empty bands, so VASP's warnings of too few bands and of their order are expected. The energy is minimised until a step gains under 3 meV, or for at most 16 steps (twice, if those still gain over 30), in PBEsol from the ground state's orbitals, and then in each other functional from the last one's. That aims at the state which grows out of the ground state, though where the hole pulls an empty level down, electrons can drift into it. Charges are Bader's, from critic2, and count the hole's own. They're only a rough guide to a shift, since a hole makes its atom's basin swell, and the border between two atoms of one element moves easily. So a species' gain of Bader electrons overstates what the hole draws from the slab, most of all where its atom is bonded to the surface. A bond here is a distance within about 0.4 Å of the sum of two covalent radii.", "scale": "The calculation gives only differences, so each functional is made to match one measured line of each element, which no shift depends on: B 1s at 199.98 eV in BCl3 gas (as given by Beach, 1985); Hf 4f7/2 at 14.2 eV from the Fermi level in hafnium (as given by the X-Ray Data Booklet), with HSE06 made to match r²SCAN on HfCl4 gas instead; O 1s at 539.9 eV in H2O gas (as given by Ozaki et al., 2016). ", "known_errors": "Our lab check was on OH, water and small molecules on oxides, half of them on TiO₂. r²SCAN missed 14 measured shifts between two lines of one element in one sample by 0.30 eV on average, or 11% of their mean size (HSE06 by 0.31 eV and PBEsol by 0.29 eV), and by 1.1 at most, and had the right sign in 14 of the 14 of 0.2 eV or more. It missed 4 distances between lines of unlike elements by 0.34 eV on average, or 0.16% (HSE06 by 0.26 eV and PBEsol by 0.53 eV), and by 0.5 at most. That met our own marks. It had no case like this one, with such a species on this sort of substrate, so these values' errors may be larger. A transition metal's own line in a compound is less sure: r²SCAN missed 6 measured shifts of Ti, Cr, Fe and Co between gases by 0.45 eV on average, or 18% (HSE06 by 0.30 eV). The scale of Hf is set in a metallic crystal, and carries over to other materials less well. On such scales r²SCAN's binding energies of gases were off from measurements by -0.1 to +0.1 eV for Sn, -1.2 to -0.3 eV for Ti, -1.1 to -0.3 eV for Cr, +0.3 to +0.4 eV for Fe and +0.2 to +0.9 eV for Co (at most 0.3%), and no other element was tested. A distance between such a line and another element's has that error too, and shifts between like compounds should be surer. On the molecules by which we chose the PAW files, r²SCAN's shifts differed on average from those of all-electron PySCF, whose whole core relaxes, by 0.10 eV for B (3%; 5 molecules; 0.12 eV in the final-state part alone), 0.04 eV for Hf (2%; 3 molecules; 0.25 eV in the final-state part alone) and 0.03 eV for O (2%; 8 molecules; 0.05 eV in the final-state part alone). In tests on a few insulators and semiconductors, a line moved by 0.03 eV on average and 0.16 at most with the holes twice as far apart, at the same coverage (21 holes, in PBEsol); by 0.03 eV on average and 0.10 at most with a thicker slab (9 holes, in PBEsol); by 0.01 eV on average and 0.08 at most with a finer k-mesh (15 holes, in PBEsol); by 0.03 eV on average and 0.13 at most with a cutoff of 600 eV and exact projectors (9 holes, in r²SCAN). Between our thin slabs of one compound, the distance of the substrate's own lines from each other varies by up to about 0.4 eV (0.7 in SrTiO₃). No shift of a surface species from a free molecule was checked against measurements, and such a one also has the error of the face's vacuum level. The lines are for this coverage, and include the field of the species in the other cells. In three PBEsol tests outside metals, a quarter of the coverage moved a line by 0.14 to 0.37 eV, or 14 to 27% of the species' change to the vacuum level. A line also depends on its structure: bonds 0.02 Å shorter moved one molecule's Hf 4f by 0.22 eV.", "substrate": {"about": "Its own lines are of a hole on one atom near the clean slab's middle, which is only 5 Å under its outermost atoms, moved by their initial-state shifts to the mean of that element's atoms there.", "binding_energy_eV": {"Hf 4f7/2": {"r²SCAN": 22.56, "HSE06": 22.59, "PBEsol": 22.15}, "O 1s": {"r²SCAN": 536.44, "HSE06": 536.48, "PBEsol": 536.52}}, "standard_deviation_of_those_atoms'_levels_in_r²SCAN_eV": {"Hf": 0.04, "O": 0.17}, "electronic_permittivity_in_the_slab's_middle_in_r²SCAN": 4.3, "change_of_the_vacuum_level_from_the_clean_face's_in_r²SCAN_eV": 0.41}, "lines": [{"line": "B 1s", "atom": "B1", "which_is": "B in B2H6, bonded to 3 H, and to O of the surface", "atoms_like_it_with_itself": 1, "bond_lengths_ang": {"H": [1.2, 1.21, 1.36], "surface O": [1.48]}, "height_over_the_clean_face's_outermost_heavy_atom_ang": 1.3, "binding_energy_eV": {"r²SCAN": 195.34, "HSE06": 195.24, "PBEsol": 195.47}, "shifts": [{"from": "free B2H6's B bonded to 4 H and B", "eV": {"r²SCAN": -1.46, "HSE06": -1.41, "PBEsol": -1.54}, "initial-state_part_in_r²SCAN_eV": 0.14, "final-state_part_in_r²SCAN_eV": -1.6}], "in_r²SCAN": {"bader_charge_without_and_with_the_hole_e": [1.94, 0.49], "species'_gain_of_bader_electrons_with_the_hole": 0.41, "correction_for_the_hole's_images_already_included_eV": 3.28}}, {"line": "B 1s", "atom": "B2", "which_is": "B in B2H6, bonded to 4 H, and to Hf of the surface", "atoms_like_it_with_itself": 1, "bond_lengths_ang": {"H": [1.19, 1.21, 1.22, 1.29], "surface Hf": [2.69]}, "height_over_the_clean_face's_outermost_heavy_atom_ang": 1.5, "binding_energy_eV": {"r²SCAN": 194.06, "HSE06": 193.96, "PBEsol": 194.26}, "shifts": [{"from": "free B2H6's B bonded to 4 H and B", "eV": {"r²SCAN": -2.74, "HSE06": -2.68, "PBEsol": -2.75}, "initial-state_part_in_r²SCAN_eV": -0.81, "final-state_part_in_r²SCAN_eV": -1.93}], "in_r²SCAN": {"bader_charge_without_and_with_the_hole_e": [1.75, -0.05], "species'_gain_of_bader_electrons_with_the_hole": 0.19, "correction_for_the_hole's_images_already_included_eV": 3.28}}, {"line": "Hf 4f7/2", "atom": "Hf3", "which_is": "surface Hf bonded to 4 O, 2 F and H, and to B of the species", "atoms_like_it_with_itself": 1, "bond_lengths_ang": {"O": [2.03, 2.04, 2.13, 2.27], "F": [2.09, 2.12], "H": [2.19], "species B": [2.69]}, "height_over_the_clean_face's_outermost_heavy_atom_ang": -1.0, "binding_energy_eV": {"r²SCAN": 23.07, "HSE06": 23.13, "PBEsol": 22.61}, "shifts": [{"from": "the substrate's own line", "eV": {"r²SCAN": 0.51, "HSE06": 0.54, "PBEsol": 0.46}, "initial-state_part_in_r²SCAN_eV": 0.31, "final-state_part_in_r²SCAN_eV": 0.2}], "in_r²SCAN": {"bader_charge_without_and_with_the_hole_e": [2.67, 2.8], "correction_for_the_hole's_images_already_included_eV": 2.96}}, {"line": "O 1s", "atom": "O4", "which_is": "surface O bonded to 2 Hf, and to B of the species", "atoms_like_it_with_itself": 1, "bond_lengths_ang": {"Hf": [2.03, 2.06], "species B": [1.48]}, "height_over_the_clean_face's_outermost_heavy_atom_ang": -0.2, "binding_energy_eV": {"r²SCAN": 537.02, "HSE06": 537.06, "PBEsol": 537.1}, "shifts": [{"from": "the substrate's own line", "eV": {"r²SCAN": 0.58, "HSE06": 0.58, "PBEsol": 0.58}, "initial-state_part_in_r²SCAN_eV": 0.01, "final-state_part_in_r²SCAN_eV": 0.57}], "in_r²SCAN": {"bader_charge_without_and_with_the_hole_e": [-1.39, -0.84], "correction_for_the_hole's_images_already_included_eV": 3.03}}], "agreement_of_the_functionals": {"shifts_whose_sign_they_agree_on": 4, "shifts_whose_sign_they_disagree_on": 0, "their_mean_span": "0.07 eV, or 5% of the shifts' mean size"}, "clean_face's_top_atoms'_binding_energies_in_r²SCAN_eV": ["Hf bonded to 4 O and 2 F, 1.1 Å deep: 22.73", "O bonded to 2 Hf, 0.2 Å deep: 535.68", "Hf bonded to 5 O and 2 F, 1.4 Å deep: 22.87", "O bonded to 3 Hf, 1.7 Å deep: 536.38", "O bonded to 4 Hf, 2.5 Å deep: 536.84"], "structure": {"about": "In Å, with z along the outward normal. The atoms with lines are numbered, and the rest of the species and the slab's nearest atoms follow.", "cell_ang": [[10.179, 0.0, 0.0], [0.0, 10.368, 0.0], [0.0, 0.0, 23.0]], "atoms": ["B1 0.00 0.00 0.00", "B2 2.23 -0.22 0.22", "Hf3 1.75 -1.15 -2.25", "O4 0.21 -0.10 -1.47", "H -0.59 1.01 0.30", "H 1.16 0.37 0.62", "H -0.39 -1.02 0.50", "H 2.06 -1.39 -0.10", "H 2.93 -0.19 1.19", "H 2.61 0.47 -0.69", "O 3.04 0.21 -3.05", "Hf -0.41 1.41 -2.72", "F 3.38 -2.41 -1.93", "F 0.68 -2.69 -1.27", "O 1.18 -2.62 -3.69", "O 0.67 -0.09 -3.94", "F 0.76 2.47 -1.34", "F 3.36 2.81 -1.91", "O -2.09 0.29 -3.01", "Hf 4.72 1.35 -2.64", "F -1.73 -2.36 -1.94", "O 5.54 -0.01 -1.49", "F -1.72 2.85 -1.92", "Hf -0.35 -3.84 -2.66", "Hf 2.26 0.97 -4.92", "Hf 0.05 -1.63 -5.33"]}, "run_times": ["the ground state of a slab in VASP, in PBEsol and then r²SCAN and then HSE06, with its answer to a field (112 atoms): 2,005 s on 16 vCPUs (AMD EPYC).", "a core hole of a slab in VASP, in PBEsol and then r²SCAN and then HSE06, 4 runs (112 atoms): 1,287 to 1,477 s each on 16 vCPUs (AMD EPYC, Intel Xeon)."]}